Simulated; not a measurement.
{"formula": "HoRhIn5", "space_group": "P4/mmm", "property": "plasma frequency and Fermi velocity", "method": {"name": "r²SCAN", "program": "Our DFT code and BoltzTraP2 26.3.1", "known_error": "In our tests on 28 metals, its plasma frequencies missed the measured ones by 13% in the median and were mostly too high, most of all in the magnets Fe and FeSn, at 1.7 and 2.6 times the measured."}, "notes": ["BoltzTraP2 interpolated the bands from 320 irreducible k-points. The sums over the Fermi surface are at 300 K, without spin–orbit coupling. The plasma frequency is Drude's, unscreened. All electrons are taken to have one mean free path λ, which isn't calculated. Correlations that make electrons heavier are left out.", "The remaining notes are on the crystal's structure and ground state.", "Ho is calculated as trivalent, with its 4f electrons held in the core, so their moment and levels are left out. Its PAW file is pslibrary's, regenerated with an added f projector that was set by agreement with VASP."], "structure": {"cell": {"a": 4.618, "c": 7.416}, "sites": [["Ho", "1a", 0, 0, 0], ["Rh", "1b", 0, 0, 0.5], ["In", "1c", 0.5, 0.5, 0], ["In", "4i", 0, 0.5, 0.3005]], "relaxed_in": "r²SCAN", "starting_structure": "a calculated one from the Materials Project"}, "values": {"plasma_frequency_eV": 4.94, "rms_fermi_velocity_1e5_m_per_s": 8.35, "resistivity_times_mean_free_path_1e-16_ohm_m2": 17.9, "lowest_plasma_frequency_eV": 4.09, "highest_plasma_frequency_eV": 5.31, "resistivity_times_mean_free_path_along_best_axis_1e-16_ohm_m2": 15.8, "resistivity_times_mean_free_path_along_worst_axis_1e-16_ohm_m2": 24.5}, "ground_state": {"method": "r²SCAN", "program": "our DFT code", "energy_above_hull_meV_per_atom": 0, "magnetic_order_without_4f_moments": "none"}, "notes_on_the_results": {"notes": ["The plasma frequency is 5.31 eV in the ab plane and 4.09 along c, with a root mean square of 4.94. On their own k-mesh, these sums have 0.30 states per eV and atom at the Fermi level.", "The resistivity times λ is 15.8 × 10⁻¹⁶ Ω m² in the ab plane and 24.5 along c, with a harmonic mean of 17.9."]}, "run_times": {"this_property": ["Our DFT code, r²SCAN single point with band energies, 2 runs (7 atoms, 294 k-points): 14 s (bands at 60 k-points) and 18 s (bands at 129 k-points) on 4 vCPUs (AMD EPYC).", "Our DFT code, r²SCAN single point with band energies, 3 runs (7 atoms, 294 k-points, bands at 320 k-points): 8 to 12 s each on 16 vCPUs (AMD EPYC), summing to 32 s.", "BoltzTraP2, band interpolation and Boltzmann transport, 3 runs (7 atoms, 5 bands): from 8 s (60 irreducible k-points) to 8 s (320 irreducible k-points) on 4 vCPUs (AMD EPYC), summing to 24 s.", "Together these used 12 vCPU-minutes."]}}